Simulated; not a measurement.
{"formula": "Y6P2TeS3", "space_group": "C2/m", "property": "relaxed structure and formation energy", "method": {"name": "r²SCAN", "program": "dft", "known_error": "On compounds other than oxides and halides in our tests, it missed measured formation enthalpies by 0.06 eV per atom and volumes by 1.6% on average. Its competing phases and elements may have used any of our builds. Put on one zero, their energies agreed within 0.13 meV per atom in nine of ten, but about one magnetic run in fifty ended in another state."}, "notes": ["A learned potential took the relaxation's first steps, and DFT finished it. No distortion of lower symmetry was looked for, except any that an order of spins or orbitals brings, so the crystal may be unstable against one.", "The values with spin–orbit coupling rest on a further run, with no atom moved. All the others leave it out.", "The hull is built from a list of measured and predicted phases of these elements, in the same method. Most of those were relaxed by a learned potential and then loosely by DFT, which in a few left the potential's cell as it was.", "In our tests the cohesive energies of 22 transition metals missed by 0.4 eV per atom on average, and a compound carries its elements' errors in proportion.", "The states at the Fermi level are averaged over about 0.1 eV.", "A label such as Y1 counts that element's sites, in the structure's order.", "The formation energy is relative to hcp Y (ferromagnetic in r²SCAN, unlike the real metal; the moments lower that metal by about 40 meV per Y atom), black P (measured enthalpies usually start from red P or else from white P, which lies higher), trigonal Te and orthorhombic S₈.", "Our list of phases has no other structure of this formula, so none was compared."], "structure": {"cell": {"a": 17.492, "b": 4.017, "c": 8.091, "beta": 102.58}, "sites": [["Y", "4i", 0.1697, 0, 0.5777], ["Y", "4i", 0.1769, 0, 0.1038], ["Y", "4i", 0.4947, 0, 0.7198], ["P", "4i", 0.3325, 0, 0.6647], ["Te", "2a", 0, 0, 0], ["S", "2c", 0, 0, 0.5], ["S", "4i", 0.3373, 0, 0.165]], "relaxed_in": "r²SCAN", "before_relaxation": {"source": "a calculated one from the Alexandria database", "space_group": "C2/m", "cell": {"a": 17.525, "b": 4.015, "c": 8.114, "beta": 102.59}, "sites": [["Y", "4i", 0.1694, 0, 0.5782], ["Y", "4i", 0.1773, 0, 0.1037], ["Y", "4i", 0.4943, 0, 0.7188], ["P", "4i", 0.3322, 0, 0.6646], ["Te", "2a", 0, 0, 0], ["S", "2c", 0, 0, 0.5], ["S", "4i", 0.3377, 0, 0.1649]]}}, "values": {"formation_energy_eV_per_atom": -2.035, "energy_above_hull_meV_per_atom": 49, "cohesive_energy_eV_per_atom": 5.59, "band_gap_eV": 0.0, "states_at_fermi_level_per_eV_per_atom": 0.31, "unenhanced_sommerfeld_coefficient_mJ_per_K2_per_mol_of_atoms": 0.74, "density_g_per_cm3": 4.9, "volume_Å3_per_atom": 23.12, "magnetic_order": "none", "formation_energy_with_spin_orbit_eV_per_atom": -2.033, "band_gap_with_spin_orbit_eV": 0.0, "states_at_fermi_level_with_spin_orbit_per_eV_per_atom": 0.31, "dimensions_of_bonding": 3, "is_polar": false, "nearest_neighbours_Å": {"Y–S": 2.7, "Y–P": 2.77, "Y–Te": 3.02}, "neighbours": {"Y1": "3 P (1 at 2.78 and 2 at 2.80 Å) and 3 S (1 at 2.90 and 2 at 2.91 Å) [YP₃S₃ octahedron]", "Y2": "3 S (1 at 2.74 and 2 at 2.93 Å), 2 P at 2.78 Å and 1 Te at 3.03 Å [YS₃P₂Te octahedron, angles 83 to 95°]", "Y3": "3 S (2 at 2.70 and 1 at 2.88 Å), 1 P at 2.77 Å, 2 Te at 3.02 Å and 1 Y at 3.60 Å [YS₃PTe₂ octahedron, angles 84 to 96°]", "P": "6 Y (1 at 2.77, 3 at 2.78 and 2 at 2.80 Å)", "Te": "6 Y (4 at 3.02 and 2 at 3.03 Å)", "S1": "6 Y (4 at 2.70 and 2 at 2.90 Å)", "S2": "6 Y at 2.74 to 2.93 Å"}, "lowest_mixture_of_other_formulas": [{"formula": "Y4PS3", "space_group": "I4/mmm", "share_of_atoms": 0.667, "formation_energy_eV_per_atom": -2.216, "structure_is_from": "Alexandria"}, {"formula": "Y2PTe", "space_group": "P6_3/mmc", "share_of_atoms": 0.333, "formation_energy_eV_per_atom": -1.819, "structure_is_by_analogy": true}], "energy_above_that_mixture_meV_per_atom": 49}, "notes_on_the_results": {"notes": ["Through its 3 P and 3 S, Y1 shares edges with 12 Y, and corners with 6 Y (Y–P/S–Y 173 to 180°). Through its 2 P, 1 Te and 3 S, Y2 shares edges with 12 Y, and corners with 6 Y (Y–P/S/Te–Y 172 to 180°). Through its 1 P, 2 Te and 3 S, Y3 shares edges with 12 Y, and corners with 6 Y (Y–S/P/Te–Y 172 to 180°).", "No lower state came from starting with parallel spins."]}, "run_times": {"relaxation_and_ground_state": ["The learned potential PET-MAD, first guess at the structure, which DFT may not use (12 atoms): 13 s on 4 vCPUs (AMD EPYC).", "r²SCAN single point, 2 runs (12 atoms): 14 s (36 k-points, spin-polarised) and 16 s (135 k-points, light settings) on 4 vCPUs (AMD EPYC).", "r²SCAN single point, 3 runs (12 atoms): from 8 s (135 k-points, spin-polarised, light settings) to 12 s (288 k-points) on 16 vCPUs, summing to 30 s.", "r²SCAN relaxation (12 atoms, 160 k-points, 5 steps): 17 s on 16 vCPUs (AMD EPYC).", "r²SCAN single point with band energies (12 atoms, 160 k-points, bands at 233 k-points): 15 s on 16 vCPUs (AMD EPYC).", "r²SCAN single point with density of states (12 atoms, 80 k-points, 640-point k-mesh for the density of states): 16 s on 16 vCPUs (AMD EPYC).", "r²SCAN+SOC single point with density of states (12 atoms, 80 k-points, 640-point k-mesh for the density of states): 38 s on 16 vCPUs (AMD EPYC).", "Together these used 34 vCPU-minutes."]}}